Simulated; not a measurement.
{"formula": "Na3AuO2", "space_group": "P4_2/mnm", "property": "Bader charges", "method": {"name": "r²SCAN, with Bader's analysis of the density", "program": "our DFT code", "known_error": "In our tests on over 100 crystals, our DFT code's and VASP's mean charges of an element differed by 0.01 e in the median, and by about 0.3 e at most, in perchlorates, where our DFT code's match a calculation with all the electrons."}, "notes": ["A Bader charge is not an oxidation state: in a salt it's usually smaller, and in an alloy it also counts how the atoms share the space.", "Our own script averages the atoms' charges, and gives any maximum of the density on a bond between two like atoms of a non-metal or metalloid to those atoms.", "The values leave out spin–orbit coupling.", "The remaining notes are on the crystal's structure and ground state.", "In our tests on compounds of Rh, Ir, Pd, Pt or Au with oxygen or a halogen, the gap in r²SCAN was typically 30 to 50% narrower than HSE06's, which may itself be too wide."], "structure": {"cell": {"a": 9.655, "c": 4.566}, "sites": [["Na", "4f", 0.1561, 0.1561, 0], ["Na", "8i", 0.1507, 0.4857, 0], ["Au", "4g", 0.1672, 0.8328, 0], ["O", "8i", 0.0167, 0.6898, 0]], "relaxed_in": "r²SCAN", "starting_structure": "a calculated one from the Materials Project"}, "values": {"mean_charges_e": {"Na": 0.85, "Au": 0.01, "O": -1.29}, "mean_basin_volumes_Å3": {"Na": 9.5, "Au": 39.4, "O": 17.5}}, "ground_state": {"method": "r²SCAN", "program": "our DFT code", "energy_above_hull_meV_per_atom": 0, "magnetic_order": "none"}, "notes_on_the_results": {"notes": ["The basins leave out 3% of the cell, where the density is under 0.001 electrons per bohr³."]}, "run_times": {"this_property": ["Our DFT code, r²SCAN single point with Bader charges (24 atoms, 90 k-points): 27 s on 4 vCPUs (AMD EPYC)."]}}